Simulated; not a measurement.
{"formula": "Zr2Cu3Zn9", "space_group": "Cmcm", "property": "electric field gradients and quadrupole couplings", "method": {"name": "r²SCAN", "program": "dft", "known_error": "In our tests on 74 crystals, 83 quadrupole couplings of various elements lay typically 10% from the measured ones, and within 25% four times in five, though small ones can be far off."}, "notes": ["The gradients are for atoms at rest. Vzz is the tensor's principal value of largest size. A coupling is the size of eQVzz/h, for the isotope's tabulated quadrupole moment Q (Stone, IAEA, INDC(NDS)-0833, 2021). A site's number counts its element's sites in the structure's order.", "At Zr, Zn1, Zn2, Zn3 and Zn4, a coarser mesh of k-points may change the gradient by up to a quarter, or by 0.04 × 10²¹ V/m² where it is small."], "caution": "Some of these results are doubtful; see the notes after them.", "structure": {"cell": {"a": 12.458, "b": 7.466, "c": 8.74}, "sites": [["Zr", "8g", 0.1561, 0.1557, 0.25], ["Cu", "4a", 0, 0, 0], ["Cu", "8e", 0.3172, 0, 0], ["Zn", "4c", 0, 0.8615, 0.25], ["Zn", "8f", 0, 0.3342, 0.0495], ["Zn", "8g", 0.1052, 0.5401, 0.25], ["Zn", "16h", 0.1664, 0.1799, 0.5867]], "relaxed_in": "r²SCAN", "starting_structure": "a calculated one from the Alexandria database"}, "values": {"sites": {"Zr": {"Vzz_1e21_V_per_m2": -1.0, "asymmetry": 0.65, "isotope": "91Zr", "quadrupole_coupling_size_MHz": 4.26, "highest_NQR_line_MHz": 1.2}, "Cu1": {"Vzz_1e21_V_per_m2": -1.42, "asymmetry": 0.15, "Vzz_axis": "at 35° to its shortest bond (to Zn)", "isotope": "63Cu", "quadrupole_coupling_size_MHz": 7.58, "highest_NQR_line_MHz": 3.8}, "Cu2": {"Vzz_1e21_V_per_m2": -0.97, "asymmetry": 0.31, "Vzz_axis": "at 32° to its shortest bond (to Zn)", "isotope": "63Cu", "quadrupole_coupling_size_MHz": 5.14, "highest_NQR_line_MHz": 2.61}, "Zn1": {"Vzz_1e21_V_per_m2": -1.78, "asymmetry": 0.9, "isotope": "67Zn", "quadrupole_coupling_size_MHz": 5.25, "highest_NQR_line_MHz": 1.41}, "Zn2": {"Vzz_1e21_V_per_m2": 4.49, "asymmetry": 0.33, "isotope": "67Zn", "quadrupole_coupling_size_MHz": 13.3, "highest_NQR_line_MHz": 3.9}, "Zn3": {"Vzz_1e21_V_per_m2": -2.34, "asymmetry": 0.25, "isotope": "67Zn", "quadrupole_coupling_size_MHz": 6.9, "highest_NQR_line_MHz": 2.04}, "Zn4": {"Vzz_1e21_V_per_m2": -1.91, "asymmetry": 0.94, "isotope": "67Zn", "quadrupole_coupling_size_MHz": 5.64, "highest_NQR_line_MHz": 1.51}}}, "ground_state": {"method": "r²SCAN", "program": "dft", "energy_above_hull_meV_per_atom": 24, "magnetic_order": "none"}, "notes_on_the_results": {"notes": ["At Cu2, a coarser mesh of k-points changes the gradient by 7%.", "By Löwdin's projections, Cu1's d orbitals hold 9.77 electrons, and dxy + dx²−y² − (dxz + dyz)/2 − dz² is +0.01, with z along the axis of Vzz; Cu2's d orbitals hold 9.79 electrons, and dxy + dx²−y² − (dxz + dyz)/2 − dz² is +0.01, with z along the axis of Vzz. These counts move charge from anions to cations, so they compare only between sites with like neighbours, and to about 0.03 electron. A positive imbalance makes Vzz more positive, but uneven p orbitals, which aren't counted, often outweigh it.", "Where the asymmetry is near 1, Vzz's sign and axis say little."]}, "run_times": {"this_property": ["r²SCAN single point with electric field gradients, 2 runs (28 atoms): 46 s (144 k-points) and 57 s (240 k-points) on 16 vCPUs (Intel Xeon).", "r²SCAN single point (28 atoms, 240 k-points): 81 s on 16 vCPUs (Intel Xeon).", "Together these used 49 vCPU-minutes."]}}